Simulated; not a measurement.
{"formula": "GaTe", "space_group": "C2/m", "property": "the optical frequencies, with the atoms that move in each", "method": {"name": "lattice dynamics at Γ, starting from the crystal as relaxed in HSE06+D3", "program": "our DFT code", "run_in": "HSE06+D3", "as_run": ["Our DFT code calculated the vibrations at Γ by perturbation theory in HSE06+D3, for the relaxed crystal. The force constants come from a coarser k-mesh than usual, and are corrected by the change that r²SCAN shows between the two."], "in_general": "The harmonic frequencies at the zone centre of the primitive cell are calculated in the ground state's own method and magnetic order, for a metal or an insulator. They leave out the longitudinal shift, anharmonicity and the rest of the zone, so they can't show that a crystal is stable. Against 15 or more crystals' measurements, r²SCAN's and HSE06's highest frequency was typically 2 or 3% off, more if soft. Our DFT code gives the force constants, or VASP the forces on displaced atoms, from which our own scripts take them. The scripts impose the crystal's symmetry and the acoustic sum rule, and find the modes."}, "notes": ["Our DFT code calculated the vibrations at Γ by perturbation theory in HSE06+D3, for the relaxed crystal. The force constants come from a coarser k-mesh than usual, and are corrected by the change that r²SCAN shows between the two."], "values": {"lowest_optical_vibration_at_Γ_in_cm⁻¹": 42, "highest_vibration_at_Γ_without_the_longitudinal_shift_in_cm⁻¹": 294}, "structure": {"cell": {"a": 16.923, "b": 4.049, "c": 10.24, "beta": 102.78}, "sites": [["Ga", "4i", 0.0637, 0, 0.0825], ["Ga", "4i", 0.2566, 0, 0.7009], ["Ga", "4i", 0.3632, 0, 0.5783], ["Te", "4i", 0.0386, 0, 0.3306], ["Te", "4i", 0.3456, 0, 0.3176], ["Te", "4i", 0.3409, 0, 0.9511]], "relaxed_in": "HSE06+D3", "starting_structure": "a measured one from the Crystallography Open Database"}, "notes_on_the_results": {"notes": ["Optical vibrations at Γ in cm⁻¹, each with the element that has the largest share of its kinetic energy: 42 (62% Te), 43 (62% Te), 43 (64% Te), 51 (64% Te), 54 (71% Te), 58 (60% Te), 66 (63% Te), 68 (60% Te), 70 (60% Te), 80 (66% Te), 91 (55% Te), 96 (79% Te), 117 (94% Te), 122 (96% Te), 123 (92% Te), 150 (54% Te), 161 (57% Te), 167 (56% Ga), 175 (63% Ga), 177 (62% Ga), 179 (62% Ga), 181 (63% Ga), 186 (63% Ga), 187 (63% Ga), 190 (69% Ga), 205 (71% Ga), 214 (71% Ga), 218 (75% Ga), 221 (73% Ga), 225 (77% Ga), 277 (96% Ga), 286 (95% Ga), 294 (93% Ga). In a polar crystal these are the transverse frequencies.", "Each element's frequency in cm⁻¹, if one of its atoms moved in every primitive cell, all in step, with the other atoms held, as a root mean square over sites and directions: Ga 184 and Te 123. The root mean square of all the frequencies at Γ, with the three acoustic ones as zero, is 157 cm⁻¹."]}, "run_times": {"this_calculation": ["Our DFT code, HSE06+D3 DFPT Γ-point phonons with their ground state (12 atoms, 15 k-points): 52 min on 16 vCPUs (AMD EPYC).", "Our DFT code, r²SCAN DFPT Γ-point phonons with their ground state, 2 runs (12 atoms): 8.2 min (15 k-points) and 28 min (81 k-points) on 16 vCPUs (Intel Xeon).", "Together these used 24 vCPU-hours."]}}